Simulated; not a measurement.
{"material": "A free film of monoclinic (P2₁/c) ZrO2 with (011) faces, 8 layers of cations thick, at its crystal's own lattice, with 4 × (H2O taken up) on each face of the cell", "series": ["A free film of monoclinic (P2₁/c) ZrO2 with (011) faces, 8 layers of cations thick, at its crystal's own lattice, with both faces ended alike. What changes is the ending.", "A free film of a compound in the phase monoclinic (P2₁/c) with (011) faces, 8 layers of cations thick, at its crystal's own lattice, with 4 × (H2O taken up) on each face of the cell. What changes is the compound.", "A free film of monoclinic (P2₁/c) ZrO2 with (011) faces, 8 layers of cations thick, at its crystal's own lattice, with n × (H2O taken up) on each face of the cell. What changes is the number n.", "A free film of ZrO2 with faces that come from the fluorite cube's {110}, 8 layers of cations thick, at its crystal's own lattice, with 4 × (H2O taken up) on each face of the cell. What changes is the phase and its face."], "method": "Plane-wave PAW DFT in VASP 6.6.1, with static nuclei and a 600 eV cutoff, on a neutral periodic film of Zr16O40H16 with 14 Å of vacuum and a dipole correction. It was cut from the crystal's r²SCAN+rVV10 structure (indexed on a cell of 5.130, 5.234 and 5.291 Å at 90.0°, 99.1° and 90.0°), with a face of 5.130 × 7.442 Å at 83.5°. Energies are on a 3×1 k-mesh that is shifted off Γ. Levels are on a 2×2 one with Γ, which can miss a band's edge, and so are HSE06's energies, as differences from r²SCAN+rVV10's. One-shot HSE06 is HSE06's energy and levels on r²SCAN+rVV10's orbitals, without self-consistency. There is no vibrational energy, substrate or electrode. The learned potential PET-MAD, with an electrostatic term of ours, relaxed 998 arrangements of a face on 1 cut of the crystal, with the inside held, and then 48 whole films. With its steps, r²SCAN+rVV10 relaxed 3 structures, and this is the lowest that keeps the phase. The others ended +0.02 and +0.04 eV from it. No larger cell was searched, and no other phase unless the film fell into it. Every atom was free, with no symmetry. The other functionals' values are single points on that structure and on its crystal's. By our own marks, a film keeps its phase if at most a twentieth of its middle layers' bonds break, as few are new, and as vectors they lie within 0.42 Å of the crystal's on average. A bond that moves by over 1.2 Å counts as broken.", "known_errors": ["r²SCAN+rVV10's adsorption energies of water, with no vibrations, against 10 heats measured on oxides' powders: 39% off on average (our mark is 25%), and 10 are too large in size; the changes between them are 59% off (mark 50%), and 26 of 33 go the right way. This missed our marks.", "r²SCAN+rVV10's adsorption energies of water and ammonia, with no vibrations, against 6 from thermal desorption off single faces of TiO2 and MgO: 24% off on average (our mark is 25%), and 5 are too large in size; the changes between them are 40% off (mark 50%), and 6 of 6 go the right way. This met our marks.", "r²SCAN+rVV10's surface energies with water, against 7 measured on powders: 62% off on average (our mark is 25%), and 0 are too large in size; the changes between them are 92% off (mark 50%), and 13 of 17 go the right way. This missed our marks.", "The crystals' ionisation energies in HSE06, one-shot or self-consistent, against 9 from photoemission on oxides and GaN: 7% off on average (our mark is 10%), and 3 are too large in size; the changes between them are 71% off (mark 50%), and 24 of 27 go the right way. This missed our marks.", "A search with twice the effort, from another seed, found a lower form, by over 0.02 J/m², in 3 of 34 films with an ending or moved ions that keep their phase. The largest gain was 0.09 J/m², or 8% of their mean surface energy.", "The records give the forms so found, but a film with no such start may have missed as much.", "With hydrogen on the faces, the levels depend on which of several nearly tied arrangements is lowest. In 33 of our first 94 watered films with several forms, those within 0.1 eV of each other differed by over 0.5 eV in the vacuum's step, and by up to 1.9 eV, or 30% of an ionisation energy.", "In PBEsol, Quantum ESPRESSO's energies for each area differ from VASP's by 1.1% on average, in 82 of our bare films.", "On average over the 319 of our bare ZrO2 films that had both, one-shot HSE06 differs from self-consistent HSE06 by 0.2% in the energy for each area, +0.05 eV (+0.6%) in the ionisation energy and +0.12 eV (+2.4%) in the gap."], "doubts": ["Some of these results are doubtful; see the notes after them."], "thickness_at_the_crystal's_density_nm": 1.48, "r²SCAN+rVV10_phase": "Of the 78 bonds that its middle has as cut, it has broken 0, and it has made 0 new. As vectors they lie 0.08 Å from the crystal's. The coordination there is 6.7. So it keeps its phase.", "energies": {"about": "The film's energy over that of its crystal and the gases, for the area of its two faces, so it's their mean. The cell takes up 8 H2O, as free molecules at 0 K.", "surface_energy_J_per_m2": {"r²SCAN+rVV10": -0.525, "r²SCAN": -0.524, "PBEsol": -0.581, "LDA": -0.985, "one-shot HSE06": -0.379}, "the_compound's_usual_phase": "monoclinic (P2₁/c)", "the_film's_energy_over_that_phase's_crystal_and_the_gases_meV_per_cation": {"r²SCAN+rVV10": -155.5, "r²SCAN": -155.1, "PBEsol": -172.0, "LDA": -291.6, "one-shot HSE06": -112.3}, "coverage": "10.54 × (H2O taken up) per nm²", "energy_of_the_change_from_the_bare_film_eV": {"for": "each (H2O taken up)", "r²SCAN+rVV10": -1.377, "r²SCAN": -1.251, "PBEsol": -1.226, "LDA": -1.583, "one-shot HSE06": -1.104, "methods_agree_on_the_sign": "yes"}}, "r²SCAN+rVV10_stress": {"about": "The film's stress beyond its crystal's, as the mean of its two faces. It's positive where a face would shrink, and x is along the cell's first axis.", "surface_stress_N_per_m": {"xx": 0.03, "yy": 0.26, "xy": 0.3}}, "levels_eV": {"the_top's_vacuum_over_the_bottom's": {"r²SCAN+rVV10": -0.01, "r²SCAN": -0.01, "PBEsol": -0.01, "LDA": -0.01}, "about_the_edges": "Against the vacuum beside each face. The film's own edges are its last filled and first empty levels, wherever in the film they lie. The crystal's edges are those of the bulk, placed by the mean potential at the middle layers' cations, so they leave out surface states and confinement.", "the_film's_own_edges": {"r²SCAN+rVV10": {"top": {"ionisation_energy": 5.37, "electron_affinity": 1.13}, "bottom": {"ionisation_energy": 5.38, "electron_affinity": 1.14}, "gap": 4.24}, "one-shot HSE06": {"top": {"ionisation_energy": 6.11, "electron_affinity": 0.69}, "bottom": {"ionisation_energy": 6.11, "electron_affinity": 0.69}, "gap": 5.42}}, "the_crystal's_edges": {"r²SCAN+rVV10": {"top": {"ionisation_energy": 5.34, "electron_affinity": 1.19}, "bottom": {"ionisation_energy": 5.34, "electron_affinity": 1.2}, "gap": 4.15}, "one-shot HSE06": {"top": {"ionisation_energy": 6.07, "electron_affinity": 0.76}, "bottom": {"ionisation_energy": 6.07, "electron_affinity": 0.76}, "gap": 5.31}}, "change_in_the_crystal's_ionisation_energy_from_the_bare_film_as_the_faces'_mean": {"r²SCAN+rVV10": -0.95, "one-shot HSE06": -0.95, "methods_agree_on_the_sign": "yes"}}, "r²SCAN+rVV10_structure": {"about": "Coordinations are Hoppe's effective ones, with their weighted bond lengths. An anion's charge is Bader's, with its hydrogens'. A face's anions are those down to 1.2 Å under its outer layer of cations.", "space_group_within_0.05_A": "P-1", "its_cut_leaves_two_like_faces": true, "the_crystal": {"coordination": 6.7, "bond_A": 2.143, "bader_charge_e": 2.67, "anions": ["4 O on 3 cations at 2.10 Å, -1.31 e", "4 O on 4 cations at 2.21 Å, -1.36 e"]}, "layers_of_cations_from_the_top": {"coordination": [6.6, 6.7, 6.7, 6.7, 6.7, 6.7, 6.7, 6.6], "bond_A": [2.144, 2.139, 2.143, 2.139, 2.139, 2.143, 2.139, 2.144], "bader_charge_e": [2.7, 2.68, 2.67, 2.67, 2.67, 2.67, 2.68, 2.7]}, "spacings_between_them_A": [1.593, 2.127, 1.58, 2.137, 1.58, 2.127, 1.593], "their_changes_from_the_crystal's_percent": [2.7, -0.9, 1.8, -0.4, 1.8, -0.9, 2.7], "each_face's_anions_and_any_foreign_ones_inside": {"top": ["3 O on 3 cations at 2.10 Å, -1.31 e", "2 OH on 1 cation at 2.11 Å, -0.69 e", "1 OH on 2 cations at 2.13 Å, -0.68 e", "1 OH on 3 cations at 2.28 Å, -0.70 e", "1 OH2 on 0 cations, -0.03 e", "1 OH2 on 1 cation at 2.32 Å, -0.01 e"], "bottom": ["3 O on 3 cations at 2.10 Å, -1.31 e", "2 OH on 1 cation at 2.11 Å, -0.69 e", "1 OH on 2 cations at 2.13 Å, -0.68 e", "1 OH on 3 cations at 2.28 Å, -0.70 e", "1 OH2 on 0 cations, -0.03 e", "1 OH2 on 1 cation at 2.32 Å, -0.01 e"]}, "cell_A": [[5.13, 0.0, 0.0], [0.84, 7.395, 0.0], [0.0, 0.0, 34.3]], "fractional_positions": {"H": "0.0464 0.4803 0.7965; 0.8571 0.4396 0.7609; 0.4154 0.9918 0.7596; 0.4801 0.4112 0.7556; 0.8865 0.7346 0.7552; 0.0477 0.8919 0.7430; 0.1654 0.5160 0.7223; 0.0222 0.1103 0.7128; 0.9129 0.4018 0.2872; 0.7698 0.9961 0.2776; 0.8873 0.6201 0.2570; 0.0485 0.7774 0.2448; 0.4550 0.1005 0.2444; 0.5197 0.5200 0.2404; 0.0781 0.0723 0.2391; 0.8882 0.0321 0.2035", "O": "0.0079 0.5119 0.7698; 0.8629 0.8587 0.7451; 0.6366 0.3560 0.7429; 0.3325 0.9546 0.7363; 0.2403 0.4998 0.6965; 0.8889 0.1188 0.6925; 0.7530 0.6390 0.6835; 0.4277 0.1551 0.6647; 0.2780 0.8396 0.6610; 0.9149 0.3587 0.6364; 0.8225 0.8905 0.6320; 0.4292 0.4857 0.6281; 0.3373 0.0109 0.5885; 0.9515 0.6216 0.5848; 0.8602 0.1431 0.5788; 0.4918 0.6654 0.5566; 0.3599 0.3422 0.5523; 0.9992 0.8648 0.5286; 0.8981 0.3884 0.5240; 0.5232 0.9963 0.5189; 0.4122 0.5158 0.4810; 0.0373 0.1235 0.4760; 0.9362 0.6471 0.4713; 0.5754 0.1698 0.4477; 0.4435 0.8466 0.4434; 0.0751 0.3689 0.4211; 0.9839 0.8904 0.4152; 0.5980 0.5010 0.4115; 0.5060 0.0264 0.3719; 0.1127 0.6216 0.3680; 0.0203 0.1533 0.3636; 0.6571 0.6725 0.3390; 0.5075 0.3570 0.3352; 0.1822 0.8731 0.3165; 0.0464 0.3932 0.3075; 0.6949 0.0122 0.3035; 0.6026 0.5573 0.2637; 0.2986 0.1559 0.2570; 0.0721 0.6532 0.2549; 0.9272 0.0001 0.2302", "Zr": "0.6009 0.9072 0.6900; 0.6149 0.3773 0.6813; 0.0725 0.6294 0.6445; 0.1013 0.0873 0.6339; 0.6780 0.4189 0.5822; 0.6941 0.8778 0.5722; 0.1643 0.1310 0.5353; 0.1717 0.5890 0.5270; 0.7637 0.9229 0.4730; 0.7710 0.3809 0.4647; 0.2412 0.6341 0.4277; 0.2573 0.0931 0.4178; 0.8339 0.4247 0.3661; 0.8626 0.8827 0.3555; 0.3203 0.1347 0.3186; 0.3342 0.6049 0.3100"}}, "notes_on_the_results": {"doubts": ["Some of its molecules are on no cation, and can turn at little cost, so its levels and the vacuum's step are those of just one of many nearly tied arrangements."]}, "run_times": ["a crystal's r²SCAN+rVV10 relaxation in VASP, with steps from PET-MAD (12 atoms): 274 s on 16 vCPUs (AMD EPYC).", "a search of the faces with the learned potential PET-MAD, 5 runs (48 to 72 atoms): 86 to 1,117 s each on 16 vCPUs (AMD EPYC, Intel Xeon).", "a film's r²SCAN+rVV10 relaxation in VASP, with steps from PET-MAD (48 atoms): 653 s on 16 vCPUs (AMD EPYC).", "a film's r²SCAN+rVV10 relaxation in VASP, with steps from PET-MAD, 3 runs (72 atoms): 619 to 804 s each on 32 vCPUs (AMD EPYC, Intel Xeon).", "relaxations with the learned potential PET-MAD, 3 runs (48 to 72 atoms): 33 to 91 s each on 8 vCPUs (AMD EPYC, Intel Xeon).", "a film's single points in VASP, in r²SCAN+rVV10, r²SCAN, PBEsol and the LDA, with Bader's charges by critic2 (72 atoms): 781 s on 32 vCPUs (Intel Xeon).", "a film's one-shot HSE06 single point in VASP, after one in r²SCAN+rVV10, 2 runs (48 to 72 atoms): 877 to 1,083 s each on 16 vCPUs (AMD EPYC, Intel Xeon).", "a crystal's single points in VASP, in r²SCAN+rVV10, r²SCAN, PBEsol and the LDA, with Bader's charges by critic2 (12 atoms): 224 s on 8 vCPUs (AMD EPYC).", "a crystal's one-shot HSE06 single point in VASP, after one in r²SCAN+rVV10, 2 runs (12 atoms): 176 to 197 s each on 8 vCPUs (AMD EPYC).", "a crystal's single points in VASP, in r²SCAN+rVV10, r²SCAN, PBEsol and the LDA, with Bader's charges by critic2 (12 atoms): 179 s on 16 vCPUs (AMD EPYC).", "a film's single points in VASP, in r²SCAN+rVV10, r²SCAN, PBEsol and the LDA, with Bader's charges by critic2 (48 atoms): 1,017 s on 16 vCPUs (AMD EPYC).", "a film's HSE06 single point in VASP, after one in r²SCAN+rVV10 (48 atoms): 4,345 s on 32 vCPUs (AMD EPYC).", "a crystal's HSE06 single point in VASP, after one in r²SCAN+rVV10 (12 atoms): 1,175 s on 32 vCPUs (AMD EPYC).", "a molecule's r²SCAN+rVV10 relaxation in VASP, and its single points in the other functionals (3 atoms): 457 s on 16 vCPUs (AMD EPYC)."]}